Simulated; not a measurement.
{"formula": "YInGaSn", "space_group": "Pmmm", "property": "orbital make-up of the electronic states", "method": {"name": "r²SCAN, with Löwdin's projections of the states", "program": "our DFT code", "known_error": "In our tests on 61 crystals, our DFT code and VASP agreed within 0.05 eV on a centre and 1 point on a share nine times in ten, but another choice of orbitals often changes a share by 10 to 60% of itself, and typically moves a centre by 0.1 eV, or by 0.3 for an early metal's d and 0.7 for a metal's p."}, "notes": ["Our DFT code projects the states on free atoms' orbitals, made orthogonal by Löwdin's method, and our own script averages over energy, so counts and shares are approximate.", "A shell's centre is the mean energy of the middle 80% of its filled states, over all its element's atoms, and its marks are the means around their 10% and 90% points. Its count includes its share of the bonds, so a formally empty shell has one too.", "Energies are from the Fermi level, and states are counted down to −17 eV. A shell may have gaps between its marks, so its centre is a mean and needn't be a level. Weight in a distant band can pull a mark far out, and the centre too.", "Densities of states are of both spins, and are converged to about 5%, except beside narrow peaks and in dips. Those at the Fermi level are averaged over about 0.1 eV, so beside a steep edge they take in its tail.", "The rest of the states lies in shells that aren't named, such as most elements' outer s, or in no orbital, as between the atoms. Most metals' empty p shells aren't projected on, so their neighbours' counts and shares take in part of that weight.", "The d shell of Y is wide enough to take in part of the neighbours' states, so its weight in the filled states and at the Fermi level can be too high.", "These states are calculated without spin–orbit coupling, which would split In 5p and Sn 5p.", "The remaining notes are on the crystal's structure and ground state.", "r²SCAN puts grey tin, the reference for Sn, about 0.1 eV per atom too far below white tin, the metal (against the real difference in Mehl et al., arXiv:2010.07168). So a metal's formation energy can be about 0.1 eV too high for each Sn atom, as our fit to measured intermetallics also finds, with a wide scatter. That changes its energy above the hull only where elemental Sn is a competing phase."], "structure": {"cell": {"a": 4.37, "b": 4.473, "c": 4.766}, "sites": [["Y", "1a", 0, 0, 0], ["In", "1g", 0, 0.5, 0.5], ["Ga", "1f", 0.5, 0.5, 0], ["Sn", "1d", 0.5, 0, 0.5]], "relaxed_in": "r²SCAN", "starting_structure": "a calculated one from the Alexandria database"}, "values": {"filled_shells": {"Y 4d": {"electrons_per_atom": 2.3, "centre_eV": -2.59, "lower_mark_eV": -6.7, "upper_mark_eV": -0.5}, "In 5s": {"electrons_per_atom": 1.1, "centre_eV": -5.6, "lower_mark_eV": -9.3, "upper_mark_eV": -1.8}, "In 5p": {"electrons_per_atom": 1.9, "centre_eV": -3.58, "lower_mark_eV": -8.6, "upper_mark_eV": -0.7}, "Ga 4s": {"electrons_per_atom": 1.3, "centre_eV": -5.54, "lower_mark_eV": -8.7, "upper_mark_eV": -1.1}, "Ga 4p": {"electrons_per_atom": 1.9, "centre_eV": -3.06, "lower_mark_eV": -7.9, "upper_mark_eV": -0.8}, "Sn 5s": {"electrons_per_atom": 1.3, "centre_eV": -7.4, "lower_mark_eV": -9.7, "upper_mark_eV": -2.9}, "Sn 5p": {"electrons_per_atom": 2.6, "centre_eV": -3.12, "lower_mark_eV": -7.0, "upper_mark_eV": -0.8}}, "states_at_the_fermi_level_per_eV_per_atom": 0.38, "mean_states_per_eV_per_atom_in_ranges_from_the_fermi_level": {"−1.5 to 0 eV": 0.43, "−0.3 to 0 eV": 0.33, "0 to 0.3 eV": 0.41, "0 to 1.5 eV": 0.44}, "shares_at_the_fermi_level_percent": {"Y 4d": 30, "Sn 5p": 19, "In 5p": 17, "Ga 4p": 15, "Ga 4s": 7, "In 5s": 4, "Sn 5s": 4, "the rest": 3}, "states_at_the_fermi_level_per_eV_per_atom_of_its_element": {"Y 4d": 0.46, "In 5s": 0.069, "In 5p": 0.26, "Ga 4s": 0.1, "Ga 4p": 0.24, "Sn 5s": 0.066, "Sn 5p": 0.29}}, "ground_state": {"method": "r²SCAN", "program": "our DFT code", "energy_above_hull_meV_per_atom": 59, "magnetic_order": "none"}, "notes_on_the_results": {"notes": ["Within 1.5 eV of the Fermi level the density of states, per eV and atom and averaged over about 0.1 eV, is highest (0.55) at +1.30 eV. Within 1.5 eV of the Fermi level it is lowest (0.31) at −0.20 eV."]}, "run_times": {"this_property": ["Our DFT code, r²SCAN single point with density of states (4 atoms, 8×8×8 k-mesh, 3,150-point k-mesh for the density of states): 36 s on 4 vCPUs (AMD EPYC)."]}}